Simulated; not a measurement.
{"formula": "CdNp2F11", "space_group": "Ibam", "property": "electric field gradients and quadrupole couplings", "method": {"name": "r²SCAN+U (U = 1 eV on Np)", "program": "dft", "known_error": "In our tests on 74 crystals, none a known magnet or with a U, 83 quadrupole couplings lay typically 10% from the measured ones, but small ones can be far off, and in four salts with nearly degenerate d orbitals Fe's Mössbauer splittings were mostly 1.6 to 3 times too large."}, "notes": ["The gradients are for atoms at rest. Vzz is the tensor's principal value of largest size. A site's number counts its element's sites in the structure's order.", "Spin–orbit coupling is left out, which can move the gradients at and beside Np. In our tests it moved some heavy elements' by next to nothing, and Bi's in Bi₂Se₃ by over half.", "The gradients are those of the magnetic state, whose order, uneven filling of the orbitals or slight distortion can give a site a gradient or an asymmetry that the structure's symmetry forbids. Where it makes a site's atoms differ, the largest is given.", "The remaining notes are on the crystal's structure and ground state.", "The ground state's moments on neptunium are the spins alone, without the orbital moments that spin–orbit coupling brings. The real moments on neptunium, and their order, may be quite different, or they may vanish.", "r²SCAN+U can choose the wrong magnetic order, or give one to a crystal that really has none."], "caution": "The crystal's structure or ground state is in some doubt; see the notes after the results.", "structure": {"cell": {"a": 8.383, "b": 10.27, "c": 10.722}, "sites": [["Cd", "4a", 0, 0, 0.25], ["Np", "8j", 0.152, 0.3179, 0], ["F", "4d", 0.5, 0, 0], ["F", "8j", 0.1288, 0.711, 0], ["F", "16k", 0.0918, 0.1787, 0.1389], ["F", "16k", 0.2253, 0.073, 0.3627]], "relaxed_in": "r²SCAN+U (U = 1 eV on Np)", "starting_structure": "a calculated one from the Alexandria database"}, "values": {"sites": {"Cd": {"Vzz_1e21_V_per_m2": 4.2, "asymmetry": 0.44, "Vzz_axis": "along c"}, "Np": {"Vzz_1e21_V_per_m2": null}, "F1": {"Vzz_1e21_V_per_m2": 8.29, "asymmetry": 0.79}, "F2": {"Vzz_1e21_V_per_m2": 7.96, "asymmetry": 0.05}, "F3": {"Vzz_1e21_V_per_m2": 7.71, "asymmetry": 0.31}, "F4": {"Vzz_1e21_V_per_m2": 7.17, "asymmetry": 0.07}}}, "ground_state": {"method": "r²SCAN+U", "program": "dft", "energy_above_hull_meV_per_atom": 70, "magnetic_order": "ferromagnetic", "kind_of_order_is_decided_in_this_method": false}, "notes_on_the_results": {"notes": ["In 10²¹ V/m², Vzz comes out as −29.2 (asymmetry 0.61) at Np. That isn't given as a value, since the f shell may be partly filled, and this calculation can't be relied on for which of its orbitals are filled.", "At F1, F2, F3 and F4, a coarser mesh of k-points may change the gradient by up to a quarter, or by 0.04 × 10²¹ V/m² where it is small.", "The remaining notes are on the crystal's structure and ground state.", "The magnetic order is undecided, since the lowest states are too close to rank with confidence.", "The electrons with a U may settle in several states, and this is the lowest that a search found in this cell.", "The ground state's Fermi level lies about 0.3 eV above a gap of about 0.6 eV, with 2 electrons between them for every 28 atoms, and about 0.2 eV below a gap of about 1.1 eV, with 2 holes between them for every 28 atoms.", "The crystal comes out as a metal with its U, which suits insulators: a U favours moments, and an order of charges or orbitals that would open a gap can be missed."]}, "run_times": {"this_property": ["r²SCAN+U single point with electric field gradients, 2 runs (28 atoms, spin-polarised): 2.1 min (5×5×5 k-mesh) and 2.6 min (6×6×6 k-mesh) on 16 vCPUs (Intel Xeon)."]}}